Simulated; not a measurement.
{"material": "amorphous Zr₀.₇Nb₀.₃O₂.₁₅ on GaN", "family": "amorphous insulators on GaN and silicon carbide", "design": {"channel": "GaN", "host": "Zr", "guest": "Nb", "share": 0.3, "nitrogen": 0}, "what": "one cell of amorphous Zr₀.₇Nb₀.₃O₂.₁₅", "formula": "Nb10Zr23O71", "method": "Quenched from the melt with the learned potential PET-MAD, which also gave the vibrations, and relaxed with its cell in r²SCAN (our DFT code). The gap with vibrations is from one snapshot, so its difference from the gap at rest is noisy. A gap is at Γ. It passes over one filled level for every 20 anions, and up to as many empty ones that are spread over fewer than ten atoms. The optical permittivity is from r²SCAN in VASP.", "check_against_measurements": {"summary": "Barriers for holes were compared with 18 photoemission values from three groups, mostly of simple oxides on GaN. A change of insulator within one group's values was 0.63 eV off, against 1.03 eV for predicting no change, but among the metal oxides alone it was hardly better than predicting no change. Barriers for electrons failed the same check (1.6 eV off, no better than no change), and oxynitrides, the interface's own dipole and the other properties are unchecked.", "properties": {"barrier for holes": {"bar": "missed, with an error in a change of 0.63 eV, where 0.5 was allowed and predicting no change gives 1.03", "least_change_taken_as_resolved": "0.65 eV"}}, "failed": {"barrier for electrons": "an error in a change of 1.63 eV, against a bar of 0.50 and 1.60 for predicting no change"}}, "known_limit": "Against 12 measured cases on GaN and SiC, ten of this method's conduction edges were within about 0.8 eV, as often high as low. MgO's was about 3 eV too low, and that of an oxide of Al and Ti 1.5 eV too high. So a change in the barrier for electrons between insulators was no better than predicting none.", "caveats": ["By our own rule, a cell is partly crystallised if its cations' strongest Bragg peak is over half a perfect crystal's. Glassy ones have 0.15 to 0.4 of it, and some lie between.", "The hybrid's gaps of these glasses can miss those of real films by about 2 eV either way. Silica's is 9.9 eV against a measured 8.9 (Afanas'ev and Stesmans, 2000), and MgO's barriers on GaN are 2.3 eV for holes and 0.1 for electrons, against a measured 1.2 and 2.8 (Supardan and colleagues, 2019)."], "quench_ps": 14.7, "partly_crystallised": false, "density_g_cm3": 4.874, "optical_permittivity_zz": 4.43, "gap_ev": {"r2scan": 3.648, "hse06": 4.706, "dielectric_dependent_pbe0": 5.252, "dielectric_dependent_pbe0_with_vibrations": 5.139}, "cations": {"Nb": {"anions_around": 5.8, "median_bond_angstrom": 1.968}, "Zr": {"anions_around": 6.609, "median_bond_angstrom": 2.142}}, "largest_force_left_ev_angstrom": 0.028, "structure_from_learned_potential": {"lattice_angstrom": [[11.268, 0.0, 0.0], [0.0, 11.268, 0.0], [0.0, 0.0, 11.268]], "sites_fractional": [["O", 0.8975, 0.9966, 0.7357], ["Nb", 0.0747, 0.3549, 0.8995], ["Zr", 0.7263, 0.0833, 0.655], ["O", 0.5914, 0.1062, 0.0734], ["Nb", 0.36, 0.1646, 0.2912], ["O", 0.1228, 0.5146, 0.926], ["O", 0.4003, 0.6777, 0.3963], ["Nb", 0.2708, 0.5177, 0.0054], ["O", 0.6416, 0.9448, 0.737], ["O", 0.9749, 0.8729, 0.9142], ["Zr", 0.0274, 0.8619, 0.7424], ["O", 0.4904, 0.6613, 0.6307], ["O", 0.4284, 0.8426, 0.7993], ["O", 0.689, 0.7283, 0.6038], ["O", 0.9148, 0.4166, 0.9616], ["Zr", 0.5257, 0.9362, 0.1147], ["O", 0.7075, 0.3183, 0.0028], ["O", 0.5617, 0.4899, 0.4466], ["Zr", 0.0663, 0.2091, 0.2013], ["O", 0.1744, 0.7085, 0.0223], ["O", 0.595, 0.6428, 0.1957], ["Zr", 0.8195, 0.797, 0.5019], ["O", 0.1614, 0.2036, 0.8344], ["O", 0.8455, 0.0368, 0.043], ["O", 0.6891, 0.3719, 0.2232], ["O", 0.4676, 0.0144, 0.2824], ["O", 0.3817, 0.2424, 0.44], ["O", 0.2776, 0.8206, 0.5651], ["O", 0.3907, 0.0199, 0.5485], ["O", 0.0166, 0.3639, 0.7342], ["Zr", 0.3206, 0.8071, 0.9545], ["Zr", 0.5902, 0.7618, 0.7526], ["Zr", 0.5399, 0.0724, 0.8739], ["O", 0.7708, 0.0759, 0.2996], ["O", 0.6127, 0.1583, 0.4959], ["O", 0.0781, 0.2302, 0.5527], ["O", 0.4752, 0.4606, 0.0648], ["Zr", 0.304, 0.9326, 0.6964], ["O", 0.2813, 0.3678, 0.9364], ["Zr", 0.636, 0.3403, 0.3898], ["O", 0.7327, 0.5617, 0.0496], ["O", 0.7847, 0.4732, 0.7294], ["O", 0.2224, 0.805, 0.3187], ["O", 0.3172, 0.3079, 0.6368], ["O", 0.8696, 0.8176, 0.3247], ["Zr", 0.295, 0.178, 0.9658], ["Nb", 0.8216, 0.1962, 0.98], ["O", 0.5401, 0.849, 0.4449], ["O", 0.6068, 0.6163, 0.8731], ["Zr", 0.4387, 0.1807, 0.6148], ["Nb", 0.0056, 0.7284, 0.0241], ["O", 0.6643, 0.8875, 0.221], ["Zr", 0.245, 0.6234, 0.326], ["Zr", 0.8663, 0.9576, 0.2074], ["O", 0.371, 0.6235, 0.9296], ["Zr", 0.3599, 0.8786, 0.425], ["O", 0.267, 0.5397, 0.1733], ["O", 0.3931, 0.0077, 0.975], ["Zr", 0.8456, 0.4252, 0.1359], ["O", 0.8293, 0.8052, 0.0772], ["O", 0.0198, 0.048, 0.2625], ["O", 0.9578, 0.6558, 0.8766], ["O", 0.1903, 0.0859, 0.1115], ["O", 0.3643, 0.2326, 0.1364], ["Zr", 0.031, 0.155, 0.7093], ["Nb", 0.5557, 0.6612, 0.4808], ["O", 0.0406, 0.8596, 0.1471], ["O", 0.7827, 0.3548, 0.4882], ["Nb", 0.5506, 0.6056, 0.0392], ["O", 0.3056, 0.8823, 0.1235], ["O", 0.6219, 0.9182, 0.9596], ["Zr", 0.6328, 0.0097, 0.3792], ["Nb", 0.8746, 0.3848, 0.6269], ["O", 0.951, 0.2033, 0.8811], ["Nb", 0.99, 0.5107, 0.3688], ["Zr", 0.2162, 0.318, 0.4943], ["Zr", 0.7982, 0.5811, 0.8758], ["O", 0.2019, 0.2472, 0.3157], ["O", 0.8398, 0.5377, 0.2959], ["O", 0.9434, 0.607, 0.1158], ["O", 0.7661, 0.7579, 0.8248], ["Zr", 0.5511, 0.2808, 0.1002], ["O", 0.8912, 0.2425, 0.1341], ["O", 0.3762, 0.0914, 0.7664], ["Zr", 0.7938, 0.9217, 0.9013], ["O", 0.005, 0.3844, 0.2594], ["O", 0.5272, 0.2344, 0.2798], ["O", 0.1125, 0.2873, 0.0492], ["O", 0.0614, 0.6477, 0.3303], ["Nb", 0.1738, 0.9393, 0.2083], ["O", 0.7086, 0.6859, 0.3977], ["O", 0.9599, 0.7768, 0.6041], ["O", 0.1983, 0.8418, 0.8209], ["O", 0.7561, 0.9638, 0.516], ["O", 0.9624, 0.499, 0.5339], ["O", 0.4669, 0.2307, 0.9355], ["O", 0.1262, 0.0034, 0.6784], ["Zr", 0.7646, 0.6971, 0.2178], ["O", 0.8563, 0.2137, 0.6575], ["O", 0.1826, 0.4811, 0.425], ["O", 0.5845, 0.1794, 0.7187], ["O", 0.4825, 0.7663, 0.0462], ["O", 0.7327, 0.105, 0.8621], ["O", 0.2594, 0.024, 0.3406]]}, "structure_after_r2scan": {"lattice_angstrom": [[11.479, 0.059, -0.067], [0.059, 11.13, 0.071], [-0.067, 0.071, 11.104]], "sites_fractional": [["O", 0.893, 0.9869, 0.7311], ["Nb", 0.0417, 0.3593, 0.9003], ["Zr", 0.727, 0.0822, 0.6562], ["O", 0.6499, 0.1207, 0.0611], ["Nb", 0.375, 0.1603, 0.2927], ["O", 0.1404, 0.4899, 0.8757], ["O", 0.3943, 0.6834, 0.3937], ["Nb", 0.2488, 0.4884, 0.0119], ["O", 0.6164, 0.9485, 0.727], ["O", 0.9835, 0.8679, 0.9138], ["Zr", 0.0233, 0.8487, 0.7368], ["O", 0.4792, 0.6741, 0.6342], ["O", 0.4125, 0.8372, 0.8021], ["O", 0.6801, 0.72, 0.6072], ["O", 0.9035, 0.4359, 0.9605], ["Zr", 0.5382, 0.9013, 0.1162], ["O", 0.7177, 0.3321, 0.0141], ["O", 0.5459, 0.4967, 0.4462], ["Zr", 0.0811, 0.2292, 0.1981], ["O", 0.1623, 0.672, 0.0213], ["O", 0.5909, 0.7097, 0.1717], ["Zr", 0.8071, 0.7918, 0.504], ["O", 0.1461, 0.2128, 0.8535], ["O", 0.8613, 0.0288, 0.0491], ["O", 0.6921, 0.3696, 0.2416], ["O", 0.4721, 0.9989, 0.2716], ["O", 0.4049, 0.2553, 0.4355], ["O", 0.2628, 0.8316, 0.5406], ["O", 0.3831, 0.0249, 0.5463], ["O", 0.0022, 0.362, 0.7273], ["Zr", 0.2956, 0.7687, 0.9313], ["Zr", 0.5832, 0.7704, 0.7539], ["Zr", 0.554, 0.0671, 0.8825], ["O", 0.7932, 0.0853, 0.3116], ["O", 0.6158, 0.1599, 0.507], ["O", 0.0994, 0.2232, 0.563], ["O", 0.5064, 0.462, 0.1008], ["Zr", 0.2938, 0.9271, 0.6848], ["O", 0.3134, 0.3516, 0.9611], ["Zr", 0.6172, 0.3393, 0.4017], ["O", 0.7257, 0.5674, 0.068], ["O", 0.7746, 0.4759, 0.7414], ["O", 0.2518, 0.8119, 0.2625], ["O", 0.3297, 0.3068, 0.639], ["O", 0.8721, 0.8113, 0.3307], ["Zr", 0.3136, 0.1687, 0.9554], ["Nb", 0.8064, 0.1863, 0.9943], ["O", 0.5352, 0.8513, 0.4425], ["O", 0.5969, 0.6242, 0.8837], ["Zr", 0.4455, 0.1771, 0.6219], ["Nb", 0.0024, 0.7204, 0.0308], ["O", 0.6872, 0.9046, 0.2263], ["Zr", 0.244, 0.6259, 0.3196], ["Zr", 0.8787, 0.9598, 0.219], ["O", 0.3677, 0.5913, 0.947], ["Zr", 0.363, 0.8811, 0.4066], ["O", 0.2688, 0.5218, 0.1821], ["O", 0.4317, 0.0194, 0.0142], ["Zr", 0.8385, 0.4255, 0.1482], ["O", 0.8351, 0.8008, 0.0758], ["O", 0.0368, 0.0563, 0.2446], ["O", 0.9523, 0.6517, 0.8814], ["O", 0.1932, 0.1194, 0.0973], ["O", 0.3848, 0.2304, 0.1441], ["Zr", 0.0274, 0.1563, 0.7152], ["Nb", 0.5472, 0.6674, 0.4838], ["O", 0.0389, 0.8526, 0.1545], ["O", 0.7573, 0.368, 0.5005], ["Nb", 0.5327, 0.6108, 0.0403], ["O", 0.2282, 0.9071, 0.0253], ["O", 0.6279, 0.9006, 0.961], ["Zr", 0.6419, 0.0273, 0.3665], ["Nb", 0.859, 0.3913, 0.6309], ["O", 0.9289, 0.2085, 0.8819], ["Nb", 0.9948, 0.5206, 0.3759], ["Zr", 0.2257, 0.3187, 0.4957], ["Zr", 0.7907, 0.5826, 0.8892], ["O", 0.2163, 0.2505, 0.3184], ["O", 0.8439, 0.5454, 0.3039], ["O", 0.9437, 0.5957, 0.1205], ["O", 0.7624, 0.7583, 0.824], ["Zr", 0.5651, 0.2769, 0.1036], ["O", 0.9046, 0.2487, 0.1263], ["O", 0.3742, 0.0869, 0.7836], ["Zr", 0.8076, 0.9137, 0.9075], ["O", 0.0003, 0.3805, 0.2829], ["O", 0.5553, 0.199, 0.2834], ["O", 0.1123, 0.3565, 0.0633], ["O", 0.0696, 0.6587, 0.3306], ["Nb", 0.1716, 0.9497, 0.1756], ["O", 0.6962, 0.6863, 0.3934], ["O", 0.95, 0.7663, 0.6], ["O", 0.1905, 0.7976, 0.7828], ["O", 0.7474, 0.9612, 0.5143], ["O", 0.9483, 0.5037, 0.537], ["O", 0.4877, 0.2298, 0.9408], ["O", 0.1244, 0.0001, 0.6948], ["Zr", 0.763, 0.7013, 0.2199], ["O", 0.857, 0.2124, 0.6456], ["O", 0.1785, 0.4847, 0.4308], ["O", 0.5877, 0.1824, 0.7285], ["O", 0.4336, 0.766, 0.0532], ["O", 0.7402, 0.0883, 0.8572], ["O", 0.2669, 0.0261, 0.3155]]}, "run_times": ["r²SCAN and HSE06 on the channel's crystal in our DFT code (4 atoms): 11 s on 16 vCPUs (Intel Xeon).", "melt, quench and vibrations of the glass with PET-MAD, 6 runs (104 atoms): 1,535 to 2,185 s each on 4 vCPUs (AMD EPYC).", "r²SCAN relaxation of the glass in our DFT code, 6 runs (104 atoms): 171 to 678 s each on 16 vCPUs (AMD EPYC, Intel Xeon).", "levels of the glass in our DFT code, once with HSE06 and twice with dielectric-dependent PBE0, 6 runs (104 atoms): 225 to 460 s each on 16 vCPUs (AMD EPYC, Intel Xeon).", "melt and quench of the insulator on the channel with PET-MAD, 10 runs (281 atoms): 625 to 1,730 s each on 16 vCPUs (AMD EPYC, Intel Xeon).", "r²SCAN relaxation of the stack in our DFT code, 10 runs (371 atoms): 413 to 655 s each on 16 vCPUs (AMD EPYC, Intel Xeon)."]}